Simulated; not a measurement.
{"series": "Al0.75Sc0.25N with n Mg on cation sites and n Zr on cation sites, in a cell of 48 formula units, stress-free", "what_changes": "the number n", "about": "These values are gathered from the members' own records, and the series may have further members that aren't given here. A pair of members is compared in the methods that have both. The methods disagree on it if two put it in opposite orders, each by more than any stated margin, and it's otherwise too close to tell if one is within that margin. Signs are counted likewise. A percentage is null where the mean size is within the margin. Agreement between methods doesn't show that they're right.", "quantities": [{"quantity": "the rock salt phase's energy over the wurtzite phase's, in meV per formula unit", "methods_and_checks": ["DFT, from structures that the learned potential PET-MAD proposed. Each semilocal functional has its own relaxations, and any other method is a single point on those of r²SCAN+rVV10. Rock salt's cations are always quasi-random. The nearest checks against measurements follow, for r²SCAN+rVV10. The dopant's share past which rock salt is lower than wurtzite, against where it first appears in films: 33% off on 4 values (mark 25%). This missed our marks. It's 49% against 35 to 40% in AlScN, 37% against 58% in ZnMgO, and 19% against 30% in AlCrN."], "members": [{"member": "n = 0 (Al36Sc12N48)", "r²SCAN+rVV10": 157.7, "r²SCAN": 202.4, "PBEsol": 74.5, "LDA": 53.4, "HSE06": 160.3}, {"member": "n = 1 (Al34Sc12ZrMgN48)", "r²SCAN+rVV10": 149.7, "r²SCAN": 194.6, "PBEsol": 67.6, "LDA": 46.7, "HSE06": 152.8}, {"member": "n = 2 (Al32Sc12Zr2Mg2N48)", "r²SCAN+rVV10": 125.4, "r²SCAN": 170.3, "PBEsol": 47.8, "LDA": 26.5, "HSE06": 129.5}, {"member": "n = 4 (Al28Sc12Zr4Mg4N48)", "r²SCAN+rVV10": 59.4, "r²SCAN": 104.9, "PBEsol": -10.9, "LDA": -34.6, "HSE06": 68.5}], "agreement": {"margin": 2.0, "all methods": {"on_each_member's_sign": {"agree": 3, "disagree": 1}, "on_each_pair's_order": {"agree": 6, "disagree": 0}}, "r²SCAN against r²SCAN+rVV10": {"on_each_member's_sign": {"agree": 4, "disagree": 0}, "on_each_pair's_order": {"agree": 6, "disagree": 0}, "mean_difference": 45.0, "mean_absolute_difference_as_percent_of_the_mean_size": 36.6, "mean_absolute_difference_in_changes_between_members_as_percent_of_their_mean_size": 0.8}, "PBEsol against r²SCAN+rVV10": {"on_each_member's_sign": {"agree": 3, "disagree": 1}, "on_each_pair's_order": {"agree": 6, "disagree": 0}, "mean_difference": -78.3, "mean_absolute_difference_as_percent_of_the_mean_size": 63.6, "mean_absolute_difference_in_changes_between_members_as_percent_of_their_mean_size": 13.5}, "LDA against r²SCAN+rVV10": {"on_each_member's_sign": {"agree": 3, "disagree": 1}, "on_each_pair's_order": {"agree": 6, "disagree": 0}, "mean_difference": -100.0, "mean_absolute_difference_as_percent_of_the_mean_size": 81.3, "mean_absolute_difference_in_changes_between_members_as_percent_of_their_mean_size": 11.0}, "HSE06 against r²SCAN+rVV10": {"on_each_member's_sign": {"agree": 4, "disagree": 0}, "on_each_pair's_order": {"agree": 6, "disagree": 0}, "mean_difference": 4.73, "mean_absolute_difference_as_percent_of_the_mean_size": 3.8, "mean_absolute_difference_in_changes_between_members_as_percent_of_their_mean_size": 6.4}}}, {"quantity": "the wurtzite phase's gap, in eV", "methods_and_checks": ["DFT, from structures that the learned potential PET-MAD proposed. Each semilocal functional has its own relaxations, and any other method is a single point on those of r²SCAN+rVV10. The gap counts a defect's level. The nearest checks against measurements follow. The HSE06 gap, against AlScN, AlBN, AlYN and ZnMgO films: 12% off on 13 values (mark 10%); the changes are 39% off; 7 of 8 go the right way. This missed our marks."], "members": [{"member": "n = 0 (Al36Sc12N48)", "r²SCAN+rVV10": 3.93, "r²SCAN": 3.97, "PBEsol": 3.43, "LDA": 3.4, "HSE06": 4.81}, {"member": "n = 1 (Al34Sc12ZrMgN48)", "r²SCAN+rVV10": 3.83, "r²SCAN": 3.85, "PBEsol": 3.35, "LDA": 3.32, "HSE06": 4.71}, {"member": "n = 2 (Al32Sc12Zr2Mg2N48)", "r²SCAN+rVV10": 3.35, "r²SCAN": 3.37, "PBEsol": 2.94, "LDA": 2.92, "HSE06": 4.17}, {"member": "n = 4 (Al28Sc12Zr4Mg4N48)", "r²SCAN+rVV10": 2.61, "r²SCAN": 2.63, "PBEsol": 2.27, "LDA": 2.24, "HSE06": 3.42}], "agreement": {"margin": 0.03, "all methods": {"on_each_member's_sign": {"agree": 4, "disagree": 0}, "on_each_pair's_order": {"agree": 6, "disagree": 0}}, "r²SCAN against r²SCAN+rVV10": {"on_each_member's_sign": {"agree": 4, "disagree": 0}, "on_each_pair's_order": {"agree": 6, "disagree": 0}, "mean_difference": 0.025, "mean_absolute_difference_as_percent_of_the_mean_size": 0.7, "mean_absolute_difference_in_changes_between_members_as_percent_of_their_mean_size": 1.4}, "PBEsol against r²SCAN+rVV10": {"on_each_member's_sign": {"agree": 4, "disagree": 0}, "on_each_pair's_order": {"agree": 6, "disagree": 0}, "mean_difference": -0.432, "mean_absolute_difference_as_percent_of_the_mean_size": 12.6, "mean_absolute_difference_in_changes_between_members_as_percent_of_their_mean_size": 12.4}, "LDA against r²SCAN+rVV10": {"on_each_member's_sign": {"agree": 4, "disagree": 0}, "on_each_pair's_order": {"agree": 6, "disagree": 0}, "mean_difference": -0.46, "mean_absolute_difference_as_percent_of_the_mean_size": 13.4, "mean_absolute_difference_in_changes_between_members_as_percent_of_their_mean_size": 12.6}, "HSE06 against r²SCAN+rVV10": {"on_each_member's_sign": {"agree": 4, "disagree": 0}, "on_each_pair's_order": {"agree": 6, "disagree": 0}, "mean_difference": 0.847, "mean_absolute_difference_as_percent_of_the_mean_size": 24.7, "mean_absolute_difference_in_changes_between_members_as_percent_of_their_mean_size": 6.1}}}, {"quantity": "the barrier to uniform reversal by the layered hexagonal structure, in meV per formula unit", "methods_and_checks": ["DFT, from structures that the learned potential PET-MAD proposed. Each semilocal functional has its own relaxations, and any other method is a single point on those of r²SCAN+rVV10. A barrier is its top over the starting state, so it leaves out the larger climb from any lower structure on the way. Barriers have no measured values. The nearest checks against measurements follow, for r²SCAN+rVV10. The steepest slope of a uniform reversal's energy against its polarisation, in stress-free cells, against alloy films' coercive fields: 4.0 times as large on 9 values (mark 50%). This missed our marks. In clamped AlScN it's 6 times. Films switch by nuclei and moving walls. That slope's relative changes, against those of coercive fields: the changes are 39% off; 12 of 14 go the right way. This met our marks."], "members": [{"member": "n = 0 (Al36Sc12N48)", "r²SCAN+rVV10": 117.4, "r²SCAN": 126.8, "PBEsol": 85.4, "LDA": 79.8, "HSE06": 115.3}, {"member": "n = 1 (Al34Sc12ZrMgN48)", "r²SCAN+rVV10": 108.6, "r²SCAN": 117.9, "PBEsol": 76.2, "LDA": 70.4, "HSE06": 105.7}, {"member": "n = 2 (Al32Sc12Zr2Mg2N48)", "r²SCAN+rVV10": 89.3, "r²SCAN": 98.2, "PBEsol": 60.2, "LDA": 54.6, "HSE06": 86.4}, {"member": "n = 4 (Al28Sc12Zr4Mg4N48)", "r²SCAN+rVV10": 54.5, "r²SCAN": 63.5, "PBEsol": 28.7, "LDA": 22.3, "HSE06": 51.9}], "agreement": {"margin": 2.0, "all methods": {"on_each_member's_sign": {"agree": 4, "disagree": 0}, "on_each_pair's_order": {"agree": 6, "disagree": 0}}, "r²SCAN against r²SCAN+rVV10": {"on_each_member's_sign": {"agree": 4, "disagree": 0}, "on_each_pair's_order": {"agree": 6, "disagree": 0}, "mean_difference": 9.15, "mean_absolute_difference_as_percent_of_the_mean_size": 9.9, "mean_absolute_difference_in_changes_between_members_as_percent_of_their_mean_size": 0.9}, "PBEsol against r²SCAN+rVV10": {"on_each_member's_sign": {"agree": 4, "disagree": 0}, "on_each_pair's_order": {"agree": 6, "disagree": 0}, "mean_difference": -29.8, "mean_absolute_difference_as_percent_of_the_mean_size": 32.3, "mean_absolute_difference_in_changes_between_members_as_percent_of_their_mean_size": 10.9}, "LDA against r²SCAN+rVV10": {"on_each_member's_sign": {"agree": 4, "disagree": 0}, "on_each_pair's_order": {"agree": 6, "disagree": 0}, "mean_difference": -35.7, "mean_absolute_difference_as_percent_of_the_mean_size": 38.6, "mean_absolute_difference_in_changes_between_members_as_percent_of_their_mean_size": 10.0}, "HSE06 against r²SCAN+rVV10": {"on_each_member's_sign": {"agree": 4, "disagree": 0}, "on_each_pair's_order": {"agree": 6, "disagree": 0}, "mean_difference": -2.62, "mean_absolute_difference_as_percent_of_the_mean_size": 2.8, "mean_absolute_difference_in_changes_between_members_as_percent_of_their_mean_size": 1.3}}}, {"quantity": "the barrier on the lowest free path found, in meV per formula unit", "methods_and_checks": ["DFT, from structures that the learned potential PET-MAD proposed. Each semilocal functional has its own relaxations, and any other method is a single point on those of r²SCAN+rVV10. A barrier is its top over the starting state, so it leaves out the larger climb from any lower structure on the way. On a free path the rows of atoms needn't reverse in step, so its barrier depends on the cell's size. The main method is r²SCAN+rVV10. The other methods have only the saddle that is highest in the main one. Barriers have no measured values. The nearest checks against measurements follow, for r²SCAN+rVV10. The steepest slope of a uniform reversal's energy against its polarisation, in stress-free cells, against alloy films' coercive fields: 4.0 times as large on 9 values (mark 50%). This missed our marks. In clamped AlScN it's 6 times. Films switch by nuclei and moving walls. That slope's relative changes, against those of coercive fields: the changes are 39% off; 12 of 14 go the right way. This met our marks."], "members": [{"member": "n = 0 (Al36Sc12N48)", "r²SCAN+rVV10": 75.2, "r²SCAN": 73.2, "PBEsol": 71.4, "LDA": 73.4, "HSE06": 72.3}, {"member": "n = 1 (Al34Sc12ZrMgN48)", "r²SCAN+rVV10": 73.8, "r²SCAN": 71.8, "PBEsol": 68.4, "LDA": 70.0, "HSE06": 70.1}, {"member": "n = 2 (Al32Sc12Zr2Mg2N48)", "note": "Its own record lists a doubt. In LDA no saddle was found near the free path's top, so it has no value there.", "r²SCAN+rVV10": 67.6, "r²SCAN": 65.4, "PBEsol": 61.7, "HSE06": 63.8}, {"member": "n = 4 (Al28Sc12Zr4Mg4N48)", "note": "Its own record lists a doubt. In r²SCAN no saddle was found near the free path's top, so it has no value there.", "r²SCAN+rVV10": 47.5, "PBEsol": 18.8, "LDA": 11.7, "HSE06": 44.6}], "agreement": {"margin": 2.0, "all methods": {"on_each_member's_sign": {"agree": 4, "disagree": 0}, "on_each_pair's_order": {"agree": 5, "disagree": 0, "too_close_to_tell": 1}}, "PBEsol against r²SCAN+rVV10": {"on_each_member's_sign": {"agree": 4, "disagree": 0}, "on_each_pair's_order": {"agree": 5, "disagree": 0, "too_close_to_tell": 1}, "mean_difference": -10.9, "mean_absolute_difference_as_percent_of_the_mean_size": 16.6, "mean_absolute_difference_in_changes_between_members_as_percent_of_their_mean_size": 84.2}, "HSE06 against r²SCAN+rVV10": {"on_each_member's_sign": {"agree": 4, "disagree": 0}, "on_each_pair's_order": {"agree": 5, "disagree": 0, "too_close_to_tell": 1}, "mean_difference": -3.33, "mean_absolute_difference_as_percent_of_the_mean_size": 5.0, "mean_absolute_difference_in_changes_between_members_as_percent_of_their_mean_size": 3.9}, "r²SCAN against r²SCAN+rVV10": {"on_each_member's_sign": {"agree": 3, "disagree": 0}, "on_each_pair's_order": {"agree": 2, "disagree": 0, "too_close_to_tell": 1}, "mean_difference": -2.07, "mean_absolute_difference_as_percent_of_the_mean_size": 2.9, "mean_absolute_difference_in_changes_between_members_as_percent_of_their_mean_size": 2.6}, "LDA against r²SCAN+rVV10": {"on_each_member's_sign": {"agree": 3, "disagree": 0}, "on_each_pair's_order": {"agree": 2, "disagree": 0, "too_close_to_tell": 1}, "mean_difference": -13.8, "mean_absolute_difference_as_percent_of_the_mean_size": 21.1, "mean_absolute_difference_in_changes_between_members_as_percent_of_their_mean_size": 122.7}}}, {"quantity": "the polarisation that reverses by the layered hexagonal structure, in μC/cm²", "methods_and_checks": ["DFT, from structures that the learned potential PET-MAD proposed. Each semilocal functional has its own relaxations, and any other method is a single point on those of r²SCAN+rVV10. The nearest checks against measurements follow, for r²SCAN+rVV10. The polarisation, against the remanent one of AlScN, AlBN, AlYN, AlGdN, GaScN and ZnMgO films: 7% off on 15 values (mark 10%); the changes are 37% off; 6 of 6 go the right way. This met our marks."], "members": [{"member": "n = 0 (Al36Sc12N48)", "r²SCAN+rVV10": 116.9, "r²SCAN": 117.3, "PBEsol": 115.6, "LDA": 116.6}, {"member": "n = 1 (Al34Sc12ZrMgN48)", "r²SCAN+rVV10": 114.7, "r²SCAN": 115.1, "PBEsol": 113.3, "LDA": 114.1}, {"member": "n = 2 (Al32Sc12Zr2Mg2N48)", "r²SCAN+rVV10": 111.3, "r²SCAN": 112.0, "PBEsol": 109.4, "LDA": 109.8}, {"member": "n = 4 (Al28Sc12Zr4Mg4N48)", "r²SCAN+rVV10": 103.9, "r²SCAN": 105.3, "PBEsol": 100.4, "LDA": 99.3}], "agreement": {"margin": 0.3, "all methods": {"on_each_member's_sign": {"agree": 4, "disagree": 0}, "on_each_pair's_order": {"agree": 6, "disagree": 0}}, "r²SCAN against r²SCAN+rVV10": {"on_each_member's_sign": {"agree": 4, "disagree": 0}, "on_each_pair's_order": {"agree": 6, "disagree": 0}, "mean_difference": 0.725, "mean_absolute_difference_as_percent_of_the_mean_size": 0.6, "mean_absolute_difference_in_changes_between_members_as_percent_of_their_mean_size": 7.8}, "PBEsol against r²SCAN+rVV10": {"on_each_member's_sign": {"agree": 4, "disagree": 0}, "on_each_pair's_order": {"agree": 6, "disagree": 0}, "mean_difference": -2.03, "mean_absolute_difference_as_percent_of_the_mean_size": 1.8, "mean_absolute_difference_in_changes_between_members_as_percent_of_their_mean_size": 16.7}, "LDA against r²SCAN+rVV10": {"on_each_member's_sign": {"agree": 4, "disagree": 0}, "on_each_pair's_order": {"agree": 6, "disagree": 0}, "mean_difference": -1.75, "mean_absolute_difference_as_percent_of_the_mean_size": 1.6, "mean_absolute_difference_in_changes_between_members_as_percent_of_their_mean_size": 32.5}}}]}